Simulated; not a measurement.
{"formula": "IrAs3", "space_group": "Im-3", "property": "point defect", "of": {"defect": "interstitial H"}, "method": {"name": "HSE06 supercell at one k-point, with the atoms held where r²SCAN left them after a search in PBEsol, and corrected for its size", "program": "VASP 6.6.1, with our DFT code for the band gap and the permittivities, and pydefect 0.10.1 for the correction", "known_error": "Hydrogen's levels were 0.09 eV from measured ones on average in eight semiconductors."}, "caution": "Some of these results are doubtful; see the notes after them.", "values": {"host_band_gap_eV": 0.75, "stable_charges": [0], "further_charges_may_be_stable": true, "transition_levels": []}, "structure": {"cell": {"a": 8.514}, "sites": [["Ir", "8c", 0.25, 0.25, 0.25], ["As", "24g", 0, 0.1451, 0.3479]], "relaxed_in": "r²SCAN", "starting_structure": "a measured one from the Crystallography Open Database"}, "ground_state": {"method": "r²SCAN", "program": "our DFT code", "energy_above_hull_meV_per_atom": 0, "magnetic_order": "none"}, "notes_on_the_results": {"notes": ["Charges from +1 to −1 were calculated, in a supercell of 64 atoms whose images lie 12.0 Å apart. There, at one mean-value k-point, away from Γ, VASP relaxed ten defect structures with PBEsol, and then, with r²SCAN, the best at each charge that the defect held. A relaxation stops, often at its first step in the second functional, once it is predicted to gain under 4 meV more in the first or 8 meV in the second, and that gain is counted. One that runs out of steps may have up to 50 meV left. The size correction (after Kumagai and Oba) uses a static permittivity of 18.9, from our DFT code's perturbation theory with r²SCAN. That functional gives this crystal a direct gap of only 0.39 eV, so the permittivity is a rough one, from a coarse k-mesh that avoids the points of high symmetry.", "VASP then ran HSE06 on three of the defect's structures and on the perfect cell, with the atoms held. Those are the states that were stable in r²SCAN or might become so, and the hybrid hasn't tested any other charge. The valence-band top is the perfect cell's highest level, moved by r²SCAN's step from its k-point to the true top, and the gap of 0.8 eV is HSE06's by our DFT code. These values leave out spin–orbit coupling, which widens the ground state's gap by 0.03 eV.", "The defect is neutral at every Fermi level, with no level found in the gap. No positive state was found to be stable in the gap (though +1 misses by under 0.01 eV). No negative state was found to be stable in the gap (though the crossing (0/−1) lies only 0.04 eV inside the conduction band).", "Counting from the valence-band top, the study from r²SCAN's energies, in the same gap, has (0/−1) at 0.66 eV.", "At a charge of 0, with one unpaired electron and 50% of the atoms' spin on one As, it has 1 As at 1.55 Å, and one As atom has moved 0.8 Å towards it.", "In our runs such a defect very seldom keeps an odd electron at every Fermi level, so another stable charge and its level may well have been missed. Only the nearest neighbours are listed, so longer bonds may be left out.", "The remaining notes are on the crystal's structure and ground state.", "In r²SCAN, a gap as narrow as this crystal's is often half the real one, or less."]}, "run_times": {"this_property": ["Our DFT code, r²SCAN single point (16 atoms, 3×3×3 k-mesh): 6 s on 4 vCPUs (AMD EPYC).", "Our DFT code, HSE06 single point (16 atoms, 4×4×4 k-mesh): 39 s on 16 vCPUs (AMD EPYC).", "Our DFT code, r²SCAN single point with band energies (16 atoms, 4×4×4 k-mesh, bands at 4 k-points): 13 s on 4 vCPUs (AMD EPYC).", "Our DFT code, r²SCAN DFPT permittivity and Born charges with their ground state (16 atoms, 3×3×3 k-mesh): 4.1 min on 16 vCPUs (AMD EPYC).", "Our DFT code, r²SCAN DFPT Γ-point phonons with their ground state (16 atoms, 3×3×3 k-mesh): 8.6 min on 16 vCPUs (AMD EPYC).", "pydefect, finite-size charge corrections, 12 runs: 2 s each on 4 vCPUs (Intel Xeon), summing to 24 s.", "Its runs, timed or not, include those on the perfect crystal, and the semilocal search for the defect's structures."]}}